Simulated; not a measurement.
{"formula": "Mg30CoNbO32", "space_group": "P4/mmm", "property": "relaxed structure and formation energy", "method": {"name": "r²SCAN+U (U = 2.3 eV on Co)", "program": "dft", "known_error": "On oxides and halides with a U in our tests, it missed measured formation enthalpies by 0.03 eV per atom and volumes by 1% on average. Its competing phases and elements may have used any of our builds. Put on one zero, their energies agreed within 0.13 meV per atom in nine of ten, but about one magnetic run in fifty ended in another state."}, "notes": ["A learned potential took the relaxation's first steps, and DFT finished it. No distortion of lower symmetry was looked for, except any that an order of spins or orbitals brings, so the crystal may be unstable against one.", "The hull is built from a list of measured and predicted phases of these elements, in the same method. Most of those were relaxed by a learned potential and then loosely by DFT, which in a few left the potential's cell as it was.", "The energies of the metals with a U, and of O₂, F₂ and Cl₂, each have a shift that is fitted to measured formation enthalpies.", "A label such as Mg1 counts that element's sites, in the structure's order.", "The formation energy is relative to hcp Mg, Co's fitted energy, bcc Nb and O₂'s fitted energy.", "r²SCAN+U can choose the wrong magnetic order, or give one to a crystal that really has none."], "caution": "Some of these results are doubtful; see the notes after them.", "structure": {"cell": {"a": 8.445, "c": 8.468}, "sites": [["Mg", "1a", 0, 0, 0], ["Mg", "1c", 0.5, 0.5, 0], ["Mg", "2e", 0, 0.5, 0.5], ["Mg", "2f", 0, 0.5, 0], ["Mg", "4j", 0.2485, 0.2485, 0], ["Mg", "4k", 0.2413, 0.2413, 0.5], ["Mg", "8s", 0.2469, 0, 0.2514], ["Mg", "8t", 0.2463, 0.5, 0.246], ["Co", "1b", 0, 0, 0.5], ["Nb", "1d", 0.5, 0.5, 0.5], ["O", "2g", 0, 0, 0.2381], ["O", "2h", 0.5, 0.5, 0.2408], ["O", "4i", 0, 0.5, 0.2485], ["O", "4l", 0.2518, 0, 0], ["O", "4m", 0.2629, 0, 0.5], ["O", "4n", 0.2497, 0.5, 0], ["O", "4o", 0.2496, 0.5, 0.5], ["O", "8r", 0.2505, 0.2505, 0.2511]], "relaxed_in": "r²SCAN+U (U = 2.3 eV on Co)", "before_relaxation": {"source": "a calculated one from the Materials Project", "space_group": "P4/mmm", "cell": {"a": 8.552, "c": 8.583}, "sites": [["Mg", "1a", 0, 0, 0], ["Mg", "1c", 0.5, 0.5, 0], ["Mg", "2e", 0, 0.5, 0.5], ["Mg", "2f", 0, 0.5, 0], ["Mg", "4j", 0.2486, 0.2486, 0], ["Mg", "4k", 0.2416, 0.2416, 0.5], ["Mg", "8s", 0.2468, 0, 0.2517], ["Mg", "8t", 0.2465, 0.5, 0.2462], ["Co", "1b", 0, 0, 0.5], ["Nb", "1d", 0.5, 0.5, 0.5], ["O", "2g", 0, 0, 0.2384], ["O", "2h", 0.5, 0.5, 0.2406], ["O", "4i", 0, 0.5, 0.2488], ["O", "4l", 0.2518, 0, 0], ["O", "4m", 0.2624, 0, 0.5], ["O", "4n", 0.2497, 0.5, 0], ["O", "4o", 0.2491, 0.5, 0.5], ["O", "8r", 0.2508, 0.2508, 0.2512]]}}, "values": {"formation_energy_eV_per_atom": -2.927, "energy_above_hull_meV_per_atom": 69, "band_gap_eV": 0.86, "density_g_per_cm3": 3.83, "volume_Å3_per_atom": 9.43, "magnetic_order": "ferrimagnetic", "kind_of_order_is_decided_in_this_method": true, "net_moment_μB_per_formula_unit": 0.0, "dimensions_of_bonding": 3, "is_polar": false, "nearest_neighbours_Å": {"Mg–O": 2.0, "Nb–O": 2.11, "Co–O": 2.22}, "neighbours": {"Mg1, Mg2, Mg3 and Mg4": "6 O at 2.00 to 2.13 Å [MgO₆ octahedron]", "Mg5, Mg6, Mg7 and Mg8": "6 O at 2.05 to 2.19 Å [MgO₆ octahedron, angles 86 to 100°]", "Co": "6 O at 2.22 Å [CoO₆ octahedron]", "Nb": "6 O (4 at 2.11 and 2 at 2.19 Å) [NbO₆ octahedron]", "O1 and O5": "5 Mg at 2.00 to 2.11 Å and 1 Co at 2.22 Å", "O2": "5 Mg (1 at 2.04 and 4 at 2.14 Å) and 1 Nb at 2.19 Å", "O3, O4, O6 and O8": "6 Mg at 2.08 to 2.14 Å", "O7": "5 Mg (1 at 2.11, 2 at 2.15 and 2 at 2.19 Å) and 1 Nb at 2.11 Å"}, "shortest_distances_of_other_pairs_Å": {"Mg–Co": 2.88, "Mg–Mg": 2.93, "Mg–Nb": 3.04}, "lowest_mixture_of_other_formulas": [{"formula": "MgO", "space_group": "Fm-3m", "share_of_atoms": 0.898, "formation_energy_eV_per_atom": -3.047, "structure_is_from": "the Materials Project"}, {"formula": "Mg4Nb2O9", "space_group": "P-3c1", "share_of_atoms": 0.059, "formation_energy_eV_per_atom": -3.09, "structure_is_from": "the Materials Project"}, {"formula": "MgNb2O4", "space_group": "Pnnm", "share_of_atoms": 0.027, "formation_energy_eV_per_atom": -2.836, "structure_is_from": "our own calculations"}, {"formula": "Co", "share_of_atoms": 0.016}], "energy_above_that_mixture_meV_per_atom": 69}, "notes_on_the_results": {"notes": ["Through its 6 O, each Mg shares edges with 10 to 12 Mg, 0 to 1 Co and 0 to 1 Nb, and corners with 2 to 6 Mg (Mg–O–Mg 170 to 180°), 0 to 2 Co and 0 to 2 Nb. Through its 6 O, Co shares edges with 12 Mg, and corners with 6 Mg. Through its 6 O, Nb shares edges with 12 Mg, and corners with 6 Mg.", "No other structure of this formula was found to lie lower.", "The lowest calculated mixture of competing phases rests on the fitted energy of Co, with which that metal's compounds are usually off by 0.1 eV for each of its atoms, and seldom by over 0.3. Alloys and other metal-rich compounds of Co are left out in r²SCAN+U, and one of them might lower the mixture.", "Occupations of the d shells' natural orbitals, out of 1 for each spin, with U = 2.3 eV on Co: Co, majority 1.00 × 2, 0.98 × 3 and minority 0.97 × 2, 0.96, 0.06 × 2.", "Whether the band gap is direct is left open, since the calculated cell is nearly 32 copies of a smaller one, whose bands it folds together.", "The crystal has moments on Nb, which has no U, and in our tests on such compounds the gap in r²SCAN+U was typically a third of HSE06's."]}, "run_times": {"relaxation_and_ground_state": ["The learned potential PET-OMat, first guess at the structure, which DFT may not use (64 atoms): 11 s on 4 vCPUs (AMD EPYC).", "r²SCAN+U single point, 15 runs: from 10 s (64 atoms, 36 k-points, spin-polarised, light settings) to 87 s (64 atoms, 5×5×5 k-mesh, spin-polarised) on 16 vCPUs, summing to 9.6 min.", "r²SCAN+U search for the lowest filling of the orbitals (64 atoms, 4 k-points, spin-polarised, light settings): 4.0 min on 4 vCPUs (Intel Xeon).", "r²SCAN+U relaxation (64 atoms, 36 k-points, spin-polarised, 6 steps): 2.1 min on 16 vCPUs (Intel Xeon).", "r²SCAN+U single point with band energies, 2 runs (64 atoms, 150 k-points, spin-polarised): 1.8 min (bands at 22 k-points) and 3.1 min (bands at 46 k-points) on 16 vCPUs (Intel Xeon).", "Together these used 4.7 vCPU-hours."]}}